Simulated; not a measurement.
{"material": "amorphous SiO₂/largely crystalline HfO₂ with an oxide layer of 75% La and 25% Li", "family": "dipole layers between amorphous silica and largely crystalline hafnia", "design": {"dopant": "La", "codopant": "Li", "share": 25}, "added_cations_1e14_per_cm2": {"La": 5.44, "Li": 1.81}, "method": "Learned potentials made this structure. NEP89 quenched the two films, and PET-MAD relaxed them, and then, with every mass set to 25 u, melted the middle of the stack at 5000 K, held it at 3200 K for 4.5 ps, cooled it to 1400 K in 9 ps and then to 100 K, and relaxed it. r²SCAN at 500 eV (PAW, Γ point, dipole correction) then relaxed it for up to 12 steps, towards 0.12 eV/Å. Atoms tagged 0 stayed where the potentials put them, and those tagged 2 moved as one body. The undoped stacks' and crystalline oxides' values were calculated beforehand in the DFT code, with the same PAW files. A threshold shift is the vacuum step of a blank, which is the same stack with a layer of HfO₂, less this stack's.", "check_against_measurements": "This method missed its check: for six elements, differences between mean shifts were 0.32 V off, where 0.25 was allowed and predicting no change gives 0.44. That supports a large change's direction, and not its size. The other quantities are unchecked. No measured shift was compared for Li.", "limits": "There is no silicon channel, gate metal or fixed charge, and the layer was put at the interface by hand. The potentials have no explicit long-range electrostatics. PET-MAD's energies favour large dipoles more than r²SCAN's do, so it probably exaggerates differences between layers. The slab's free faces can set its gap. The melt's height is fixed by an assumed volume for each oxide, which the added thickness mostly repeats.", "note": "This is one small glass. Its step scatters from glass to glass by 0.6 to 1.2 V, depending on the layer, so only the mean of many is a prediction. A state's shares are as the DFT code divides it among the atoms, and another division would give other shares.", "zero_of_the_shifts": "The blank only adds HfO₂ to HfO₂, which should shift nothing, yet its vacuum step lies 0.26 ± 0.05 V from that of the stack with no layer, for an unknown cause. So the zero of these shifts is unsure by about that much, and those from the blank were mostly more negative than the measured ones.", "threshold_shift_of_all_cells_V": {"mean": -0.738, "standard_error": 0.068, "cells": 127, "mean_from_the_stack_with_no_layer": -0.471}, "r2SCAN": {"vacuum_step_hafnia_less_silica_eV": -0.277, "slab_gap_eV": 4.543, "highest_filled_state_shares": {"Si": 0.0, "O": 0.95, "Hf": 0.04, "La": 0.0, "Li": 0.0}, "lowest_empty_state_shares": {"Si": 0.2, "O": 0.67, "Hf": 0.02, "La": 0.09, "Li": 0.02}, "threshold_shift_V": -1.636, "largest_force_left_eV_per_angstrom": 0.11, "dopants": {"La": {"effective_coordination_number": 5.09, "oxygen_bond_angstrom": 2.408, "share_of_its_oxygens_on_Si": 0.4, "share_of_its_oxygens_on_Hf": 0.55}, "Li": {"effective_coordination_number": 3.29, "oxygen_bond_angstrom": 1.924, "share_of_its_oxygens_on_Si": 0.71, "share_of_its_oxygens_on_Hf": 0.29}}, "Si_O_Si_bridges": 45, "oxygens_on_one_Si": 7, "O_O_bonds": 0}, "structure_from_the_learned_potentials": {"cell_angstrom": [10.5, 10.5, 29.0], "elements": "Si Si O O O O Si Si O Si Si Si O O Si O O O O O Si Si Si O Si Si O O Si Si O Si O O O O O Si Si O O O O O O O O O O O Si O Si O O O Si O O O Si O O O O O O O O Si Si O O O O O O O O Hf Hf O Hf Hf O O Hf O O Hf Hf O O O Hf O O O O O O O Hf O O Hf Hf Hf Hf O O Hf Hf O O O Hf Hf O O O O O O Hf O O Hf Hf O O O O Hf O O Hf O O O Hf O Hf O La Li O O O O La O O La O O Li O O La La La", "tags": "010100010111011111010101011000001110111100011011101101011010000110011010122222112222222112211212121211111112222112212221112122121212211111221111111111111111111111", "positions_angstrom": [[0.085, 1.847, 6.332], [1.026, 8.14, 9.354], [5.733, 1.923, 8.994], [1.59, 2.681, 11.52], [9.48, 2.924, 5.7], [9.494, 8.159, 6.272], [8.336, 3.964, 6.327], [0.636, 8.988, 12.361], [6.788, 7.422, 6.042], [3.287, 2.714, 11.559], [6.876, 2.009, 10.135], [5.434, 0.146, 12.304], [6.843, 3.628, 5.753], [3.117, 7.007, 11.95], [4.457, 7.764, 11.418], [2.009, 5.582, 14.042], [5.705, 6.926, 12.007], [9.574, 9.498, 12.583], [8.656, 5.58, 6.223], [8.021, 7.47, 13.161], [0.212, 9.227, 6.623], [0.444, 3.808, 11.254], [4.4, 2.756, 8.599], [9.55, 3.82, 12.169], [8.275, 7.118, 6.704], [8.766, 7.077, 9.773], [1.619, 9.921, 13.171], [4.267, 8.167, 5.26], [3.259, 9.254, 6.01], [3.869, 7.798, 8.379], [1.657, 8.867, 5.899], [5.261, 3.991, 6.014], [7.314, 9.841, 15.235], [8.383, 5.74, 10.578], [1.194, 8.994, 10.769], [4.216, 2.88, 5.389], [4.433, 9.332, 11.889], [6.204, 0.516, 15.341], [6.735, 6.432, 13.145], [3.687, 3.155, 10.002], [1.594, 2.156, 5.782], [10.28, 0.24, 6.136], [2.362, 7.375, 8.807], [4.646, 7.843, 9.802], [0.69, 7.44, 12.869], [8.092, 7.309, 8.324], [8.359, 1.62, 9.529], [3.815, 1.192, 11.918], [7.18, 3.488, 10.724], [3.715, 9.208, 7.581], [8.157, 4.46, 11.549], [8.279, 8.34, 10.654], [5.203, 6.975, 5.939], [7.298, 4.95, 12.83], [8.313, 3.641, 7.908], [6.833, 9.65, 12.478], [8.131, 8.811, 12.19], [0.012, 2.103, 7.933], [10.375, 7.044, 9.603], [4.516, 6.73, 7.379], [3.172, 1.799, 6.06], [5.078, 5.465, 5.314], [3.427, 1.845, 7.67], [1.181, 5.24, 11.468], [10.208, 3.659, 9.81], [3.462, 0.288, 5.503], [4.916, 3.97, 7.626], [5.26, 0.498, 13.921], [6.306, 1.149, 11.349], [9.313, 2.744, 8.801], [1.798, 6.238, 12.592], [0.502, 9.185, 8.241], [2.876, 9.349, 16.126], [4.33, 4.269, 21.927], [1.853, 2.513, 23.685], [4.662, 6.018, 23.739], [9.912, 2.511, 23.739], [1.853, 6.016, 23.685], [3.543, 2.826, 16.019], [9.481, 5.974, 18.395], [3.219, 9.515, 22.212], [7.102, 9.517, 23.683], [5.807, 7.764, 23.313], [0.555, 4.261, 23.314], [4.329, 0.766, 21.928], [1.802, 7.766, 21.726], [0.554, 7.762, 23.313], [3.067, 0.83, 18.089], [2.688, 4.247, 18.089], [0.558, 0.762, 23.314], [8.47, 9.514, 22.212], [8.06, 4.284, 18.079], [2.772, 7.76, 18.109], [9.582, 0.763, 21.927], [3.999, 2.697, 18.055], [7.052, 7.762, 21.726], [9.778, 6.115, 16.297], [1.853, 9.514, 23.685], [0.217, 0.791, 18.036], [7.104, 6.017, 23.686], [8.184, 0.734, 18.086], [2.977, 9.508, 19.982], [6.701, 4.289, 19.516], [3.317, 6.0, 16.285], [6.996, 1.912, 15.38], [1.542, 7.779, 19.699], [1.508, 4.251, 19.706], [3.218, 6.018, 22.212], [5.804, 0.764, 23.314], [4.661, 9.515, 23.738], [7.1, 2.514, 23.684], [4.039, 9.448, 17.9], [9.567, 9.546, 18.362], [9.912, 6.012, 23.736], [1.802, 4.265, 21.729], [5.332, 7.711, 17.824], [8.469, 2.512, 22.213], [8.469, 6.013, 22.211], [4.659, 2.518, 23.74], [8.179, 9.483, 20.055], [5.695, 2.333, 19.239], [0.442, 9.561, 19.875], [9.58, 4.26, 21.928], [8.143, 2.534, 20.078], [3.219, 2.517, 22.212], [7.052, 0.764, 21.727], [0.439, 2.47, 19.909], [5.804, 4.266, 23.315], [9.469, 2.472, 18.454], [7.049, 4.266, 21.729], [8.144, 6.008, 20.034], [1.802, 0.767, 21.727], [9.58, 7.764, 21.924], [6.694, 7.796, 19.528], [8.123, 7.757, 18.092], [0.183, 7.743, 18.158], [6.898, 0.738, 19.634], [2.949, 6.01, 20.034], [4.33, 7.767, 21.925], [9.912, 9.512, 23.738], [1.659, 0.765, 19.6], [0.399, 6.002, 19.91], [4.084, 6.051, 18.221], [5.662, 9.688, 19.333], [2.907, 0.761, 14.863], [2.706, 10.258, 11.593], [5.287, 4.382, 17.831], [5.15, 0.241, 16.551], [6.146, 6.369, 14.626], [0.118, 4.234, 18.153], [1.463, 7.586, 16.014], [9.777, 9.274, 16.272], [3.796, 3.723, 12.683], [9.367, 0.838, 15.228], [2.99, 2.56, 20.025], [0.96, 1.936, 14.881], [7.644, 3.352, 16.366], [9.453, 2.75, 16.414], [5.638, 6.044, 19.733], [7.923, 7.703, 15.79], [4.315, 4.667, 14.735], [0.948, 3.921, 15.902]]}, "structure_after_r2SCAN": {"cell_angstrom": [10.5, 10.5, 29.0], "elements": "Si Si O O O O Si Si O Si Si Si O O Si O O O O O Si Si Si O Si Si O O Si Si O Si O O O O O Si Si O O O O O O O O O O O Si O Si O O O Si O O O Si O O O O O O O O Si Si O O O O O O O O Hf Hf O Hf Hf O O Hf O O Hf Hf O O O Hf O O O O O O O Hf O O Hf Hf Hf Hf O O Hf Hf O O O Hf Hf O O O O O O Hf O O Hf Hf O O O O Hf O O Hf O O O Hf O Hf O La Li O O O O La O O La O O Li O O La La La", "tags": "010100010111011111010101011000001110111100011011101101011010000110011010122222112222222112211212121211111112222112212221112122121212211111221111111111111111111111", "positions_angstrom": [[0.085, 1.847, 6.332], [1.039, 8.158, 9.354], [5.733, 1.923, 8.994], [1.575, 2.726, 11.47], [9.48, 2.924, 5.7], [9.494, 8.159, 6.272], [8.336, 3.964, 6.327], [0.614, 9.073, 12.303], [6.788, 7.422, 6.042], [3.269, 2.768, 11.517], [6.883, 2.06, 10.127], [5.407, 0.222, 12.255], [6.843, 3.628, 5.753], [3.087, 7.084, 11.865], [4.454, 7.824, 11.389], [1.974, 5.68, 13.934], [5.675, 6.961, 11.994], [9.56, 9.616, 12.491], [8.656, 5.58, 6.223], [8.056, 7.546, 13.013], [0.212, 9.227, 6.623], [0.44, 3.858, 11.212], [4.4, 2.756, 8.599], [9.552, 3.876, 12.137], [8.275, 7.118, 6.704], [8.787, 7.125, 9.761], [1.599, 9.968, 13.152], [4.267, 8.167, 5.26], [3.259, 9.254, 6.01], [3.869, 7.798, 8.379], [1.657, 8.867, 5.899], [5.261, 3.991, 6.014], [7.337, 10.104, 15.122], [8.382, 5.813, 10.581], [1.201, 9.069, 10.726], [4.216, 2.88, 5.389], [4.416, 9.39, 11.852], [6.228, 0.777, 15.228], [6.776, 6.515, 13.086], [3.676, 3.203, 9.966], [1.594, 2.156, 5.782], [10.28, 0.24, 6.136], [2.362, 7.375, 8.807], [4.669, 7.88, 9.777], [0.637, 7.508, 12.752], [8.092, 7.309, 8.324], [8.361, 1.629, 9.537], [3.792, 1.241, 11.854], [7.2, 3.556, 10.665], [3.715, 9.208, 7.581], [8.156, 4.519, 11.523], [8.31, 8.447, 10.552], [5.203, 6.975, 5.939], [7.293, 5.009, 12.8], [8.313, 3.641, 7.908], [6.804, 9.699, 12.369], [8.131, 8.912, 12.083], [0.012, 2.103, 7.933], [10.393, 7.06, 9.599], [4.516, 6.73, 7.379], [3.172, 1.799, 6.06], [5.078, 5.465, 5.314], [3.427, 1.845, 7.67], [1.172, 5.293, 11.386], [10.195, 3.693, 9.777], [3.462, 0.288, 5.503], [4.916, 3.97, 7.626], [5.254, 0.611, 13.848], [6.305, 1.264, 11.37], [9.313, 2.744, 8.801], [1.764, 6.322, 12.49], [0.502, 9.185, 8.241], [2.964, 9.612, 15.956], [4.358, 4.553, 21.693], [1.881, 2.798, 23.45], [4.69, 6.303, 23.504], [9.94, 2.796, 23.505], [1.881, 6.3, 23.451], [3.546, 3.073, 15.834], [9.522, 6.25, 18.189], [3.247, 9.8, 21.977], [7.13, 9.801, 23.449], [5.835, 8.049, 23.079], [0.584, 4.545, 23.08], [4.358, 1.051, 21.693], [1.83, 8.05, 21.492], [0.583, 8.046, 23.079], [3.06, 1.116, 17.861], [2.74, 4.536, 17.872], [0.586, 1.046, 23.08], [8.498, 9.799, 21.977], [8.088, 4.575, 17.848], [2.811, 8.018, 17.903], [9.61, 1.047, 21.692], [4.032, 2.958, 17.865], [7.08, 8.046, 21.492], [9.837, 6.385, 16.089], [1.881, 9.798, 23.45], [0.24, 1.08, 17.8], [7.132, 6.302, 23.452], [8.217, 1.008, 17.845], [3.012, 9.792, 19.746], [6.735, 4.558, 19.282], [3.396, 6.313, 16.061], [6.989, 2.187, 15.144], [1.571, 8.053, 19.474], [1.548, 4.534, 19.477], [3.246, 6.302, 21.978], [5.833, 1.049, 23.08], [4.689, 9.799, 23.504], [7.128, 2.798, 23.449], [4.073, 9.722, 17.745], [9.604, 9.826, 18.144], [9.941, 6.297, 23.502], [1.83, 4.549, 21.494], [5.372, 8.007, 17.637], [8.497, 2.796, 21.978], [8.497, 6.297, 21.977], [4.687, 2.802, 23.505], [8.221, 9.772, 19.823], [5.727, 2.61, 19.03], [0.477, 9.848, 19.642], [9.608, 4.545, 21.693], [8.172, 2.815, 19.842], [3.247, 2.801, 21.977], [7.08, 1.048, 21.493], [0.464, 2.752, 19.686], [5.832, 4.55, 23.081], [9.492, 2.752, 18.232], [7.077, 4.551, 21.494], [8.175, 6.293, 19.806], [1.83, 1.051, 21.492], [9.608, 8.048, 21.69], [6.727, 8.073, 19.315], [8.165, 8.039, 17.887], [0.215, 8.02, 17.946], [6.932, 1.014, 19.4], [2.982, 6.287, 19.815], [4.359, 8.051, 21.691], [9.94, 9.797, 23.504], [1.668, 1.055, 19.369], [0.43, 6.279, 19.694], [4.127, 6.328, 18.006], [5.699, 9.963, 19.162], [2.914, 1.028, 14.742], [2.694, 10.296, 11.576], [5.322, 4.642, 17.584], [5.214, 0.589, 16.482], [6.246, 6.514, 14.584], [0.147, 4.508, 17.943], [1.519, 7.883, 15.812], [9.851, 9.539, 16.047], [3.78, 3.778, 12.626], [9.383, 1.102, 15.032], [3.022, 2.844, 19.797], [0.953, 2.175, 14.656], [7.665, 3.653, 16.112], [9.444, 3.037, 16.192], [5.674, 6.308, 19.501], [7.999, 7.958, 15.609], [4.36, 4.872, 14.627], [0.927, 4.184, 15.682]]}, "run_times": ["melt and quench of 2 cells with the learned potential PET-MAD, 64 runs (162 atoms): 2,010 to 5,324 s each on 4 vCPUs (AMD EPYC, Intel Xeon).", "r²SCAN relaxation, 127 runs (162 atoms): 122 to 1,111 s each on 16 vCPUs (AMD EPYC, Intel Xeon).", "HSE06 single point, 4 runs (162 atoms): 418 to 564 s each on 16 vCPUs (AMD EPYC)."]}